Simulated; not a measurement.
{"formula": "SrMgB12", "space_group": "P4/mmm", "property": "electric field gradients and quadrupole couplings", "method": {"name": "r²SCAN", "program": "dft", "known_error": "In our tests on 74 crystals, 83 quadrupole couplings of various elements lay typically 10% from the measured ones, and within 25% four times in five, though small ones can be far off."}, "notes": ["The gradients are for atoms at rest. Vzz is the tensor's principal value of largest size. A coupling is the size of eQVzz/h, for the isotope's tabulated quadrupole moment Q (Stone, IAEA, INDC(NDS)-0833, 2021). A site's number counts its element's sites in the structure's order."], "caution": "The crystal's structure or ground state is in some doubt; see the notes after the results.", "structure": {"cell": {"a": 4.146, "c": 8.28}, "sites": [["Sr", "1a", 0, 0, 0], ["Mg", "1b", 0, 0, 0.5], ["B", "2h", 0.5, 0.5, 0.103], ["B", "2h", 0.5, 0.5, 0.4007], ["B", "8t", 0.2022, 0.5, 0.2537]], "relaxed_in": "r²SCAN", "starting_structure": "a calculated one from the Alexandria database"}, "values": {"sites": {"Sr": {"Vzz_1e21_V_per_m2": 0.193, "asymmetry": 0.0, "isotope": "87Sr", "quadrupole_coupling_size_MHz": 1.42, "highest_NQR_line_MHz": 0.237}, "Mg": {"Vzz_1e21_V_per_m2": -0.043, "asymmetry": 0.0, "isotope": "25Mg", "quadrupole_coupling_size_MHz": 0.207, "highest_NQR_line_MHz": 0.062}, "B1": {"Vzz_1e21_V_per_m2": -1.05, "asymmetry": 0.0, "Vzz_axis": "along c (towards a neighbouring B)", "isotope": "11B", "quadrupole_coupling_size_MHz": 1.03, "highest_NQR_line_MHz": 0.516}, "B2": {"Vzz_1e21_V_per_m2": -1.47, "asymmetry": 0.0, "Vzz_axis": "along c (towards a neighbouring B)", "isotope": "11B", "quadrupole_coupling_size_MHz": 1.44, "highest_NQR_line_MHz": 0.721}, "B3": {"Vzz_1e21_V_per_m2": -1.26, "asymmetry": 0.03, "Vzz_axis": "at right angles to c (towards a neighbouring B)", "isotope": "11B", "quadrupole_coupling_size_MHz": 1.24, "highest_NQR_line_MHz": 0.618}}}, "ground_state": {"method": "r²SCAN", "program": "dft", "energy_above_hull_meV_per_atom": 65, "magnetic_order": "none"}, "notes_on_the_results": {"notes": ["By Löwdin's projections, B1's p orbital along the axis of Vzz holds 0.91 electrons, and the two across it 0.77 each on average; B2's p orbital along the axis of Vzz holds 0.97 electrons, and the two across it 0.81 each on average; B3's p orbital along the axis of Vzz holds 0.94 electrons, and the two across it 0.79 each on average. These counts move charge from anions to cations, so they compare only between sites with like neighbours, and to about 0.03 electron. In our tests an imbalance of under 0.2 electron followed the gradient poorly.", "The remaining notes are on the crystal's structure and ground state.", "In r²SCAN, a gap as narrow as this crystal's is often half the real one, or less."]}, "run_times": {"this_property": ["r²SCAN single point with electric field gradients (14 atoms, 294 k-points): 6 s on 4 vCPUs (AMD EPYC).", "r²SCAN single point (14 atoms, 294 k-points): 8 s on 4 vCPUs (AMD EPYC).", "Together these used 56 vCPU-seconds."]}}